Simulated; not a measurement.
{"film": "amorphous InGaZnO₄ of low density (4.75 g/cm³)", "defect": "one added H", "series": "Added H atoms in amorphous InGaZnO₄ of low density (4.75 g/cm³), from site to site", "method": "Plane-wave PAW DFT in our DFT code, at the one k-point (¼, ¼, ¼) and at the film's own fixed lattice. r²SCAN found the structures, with the middle of a smooth cutoff at 330 eV in the searches and then at 540 eV. HSE06, DD-PBE0 and HISS are single points at those structures, at 510 eV. DD-PBE0 has 1/ε∞ = 0.337 of exact exchange, by the film's calculated ε∞, and HISS is a double range-separated hybrid. An even number of electrons was relaxed without spin, and then tested for a lower magnetic state in r²SCAN, but in the hybrids only at saddles with a narrow gap. \"HSE06, relaxed\" is no single point, but has each structure converged again in HSE06. At each charge DFT relaxed starting structures about the site, and for a full shell that stayed there a learned potential proposed more. The lowest form at the site was taken, which needn't be the lowest in the cell. Where hops were searched, it then settled, step by step, into any lower minimum that it reaches with its electrons kept, either over less than 0.2 eV or, if that minimum is no hop away, by a way no higher than its lowest hop. Values are for the settled form unless they say otherwise. H was searched throughout one sphere, of radius 3.5 Å about an O, so its forms lie at different places. At +1 it's a hydroxyl. At −1 it was searched as H⁻ on metal, and separately as a hydroxyl beside two electrons that metals trap within 4.2 Å of the H, and a level takes the lower of those in each method unless it says otherwise. That second search mostly began by drawing two metals together as the O between them made way. It had no learned potential, hops or settling, so how fast its form arises is unknown, and charge 0 wasn't started from it. A formation energy has the Fermi level at the conduction edge, counts O from ½O₂ and H from ½H₂ at rest, and has Kumagai and Oba's correction for a charge's images. A level (q/q′) is the Fermi level at which those charges tie. Levels are counted from the same method's conduction edge in the perfect cell, with its atoms at rest, so a negative one is in the gap and a positive one in the band. That edge is at Γ, from a 2×2×2 mesh. Electrons that spread over more than a quarter of the atoms are the band's, and give no value. Atoms' shares and charges, lengths and harmonic wavenumbers are r²SCAN's. A free energy adds the ideal gas and three modes for each atom that comes or goes, and no other change in the film's vibrations or edges. To see whether the glass itself had relaxed, each full shell's form was undone, with any missing O put back in the best of up to 25 holes. A form one hop away wasn't, and may include such a gain. It's the end of one of the lowest few hops, and others may end lower. In, Ga and Zn count as bonded to O within 2.65, 2.35 and 2.5 Å, and to H within 2.45, 2.2 and 2.25. A bond to O is broken or made if it passes that by 0.15 Å on both sides. Coordinates are in Å from the O, the vacant site, the H or the middle of two H.", "film's_making": "The film is modelled by 8 cubic, periodic and stoichiometric cells of 168 atoms, with no surface and no hydrogen of their own. A learned potential cooled each from a melt, at 10 K/ps from 1,900 to 700 K, in a swollen box that it then released, which left it less dense, with wider voids. r²SCAN relaxed the cells to zero pressure, though a cube keeps a shear stress of about 1 GPa, and aged them: it put a vacancy (neutral, and +2) or a proton at each O, or a hydride beside each metal atom, relaxed, undid that and relaxed again, and kept any form that was over 0.04 eV lower with no O–O or metal–metal bond. A wider search can still find lower ones. A sputtered or ALD film isn't made so, and its structure may differ.", "known_errors": "At 34 sites r²SCAN's search was repeated with twice the effort and another seed. Of their 60 forms, 49 kept their energy within 0.05 eV. Seven came out lower, by up to 0.4 eV (about 30% of r²SCAN's gap), and four higher, by up to 0.75. Forms in five compositions were relaxed again in cells eight times as large, in r²SCAN at the lower cutoff and with no new search. Some bare vacancies then gave their electrons to the band, and fell by 0.4 to 1.5 eV (30% of r²SCAN's gap or more), so the small cell can hold forms that a film wouldn't. They were all three neutral ones whose filled level lay within 0.3 eV of the conduction edge, three of 13 from there to 0.7, and seven of nine at +1 within 0.6, but none of 13 deeper forms. With electrons kept at the defect, 39 levels moved by 0.05 eV (root mean square; 4% of that gap), and 81 formation energies by 0.06, but 20 others, in which more than five atoms move over 0.5 Å, by 0.18 (15%). At the same structures, 16 r²SCAN levels differed in VASP by 0.04 eV, and 40 formation energies by 0.07 (root mean squares; 3 and 5% of the gap). From each method's conduction edge, 29 levels lay on average 0.57 eV higher in r²SCAN than in the RPA with G₀W₀'s edge, and 0.40 higher in HSE06 (19 and 14% of G₀W₀'s gap). DD-PBE0's and HISS's differed from the RPA's by 2 and 5% of it (root mean squares), though their gaps are 17% wider. Those tests were made before the hydroxyl was searched at −1. With about twice the starts its energy stayed within 0.05 eV at 17 of 24 sites, fell at six, by up to 0.3 eV (about 25% of r²SCAN's gap), and rose at one, by 0.4. A site then also starts from the whole cell's other minima, which lowered about one in eight, by a median of 0.3 eV and up to 1.2. Others may be missed by as much. In cells eight times as large, 20 forms with two electrons trapped beside one H were relaxed again too. Five of the nine whose filled level lay over r²SCAN's conduction edge or within 0.3 eV of it gave them to the band, but none of 11 deeper ones. With their electrons kept, their levels moved by 0.05 eV (root mean square; 3% of r²SCAN's gap). With the hydroxyl, 13 r²SCAN levels differed in VASP by 0.02 eV (2% of the gap), and 11 lay on average 0.57 eV over the RPA's, HSE06's 0.36 over, DD-PBE0's 0.04 under and HISS's 0.06 over (19, 12, 1 and 2% of G₀W₀'s gap). The correction for images puts its whole charge at the H, which by a model of two point charges lowers its level by about 0.02 eV.", "lab_check": "We found no measured thermodynamic level or formation energy of this defect in an amorphous film, so those and their trends with composition are unchecked. r²SCAN and HSE06 make H a shallow donor in crystalline ZnO, In₂O₃ and β-Ga₂O₃, as H or muonium is observed to be, while DD-PBE0 and HISS put its (+1/−1) level 0.3 eV under β-Ga₂O₃'s conduction edge. In dense amorphous InGaZnO₄ each method makes the lowest H⁺ stabler than the lowest H⁻ up to the conduction edge, in all eight cells, and in HSE06 no neutral atom was stable at any of 58 sites, as measured carriers and muons imply. A hydroxyl beside two trapped electrons, which was searched after that check, is stabler than the cell's lowest H⁺ at the edge in one of them in DD-PBE0 and HISS, and in none in r²SCAN or HSE06. With no bar set, H⁻'s filled level there (at the 50 or so sites where it stood out from the valence band) was on average 27% shallower in HSE06 than a measured state that grows with H but may be OH's, and 3 to 6% deeper in HISS and DD-PBE0. Five of hydrogen's harmonic wavenumbers in crystalline ZnO and In₂O₃ were 5.3% from measured ones in r²SCAN (root mean square, with the stretches' anharmonicity taken out), which just misses our bar of 5%. HSE06's gap of amorphous InGaZnO₄ is 21% under measured ones, and DD-PBE0's and HISS's are 8 to 9% over.", "cell": {"atoms": "In24 Ga24 Zn24 O96", "side_Å": 13.84, "film's_density_g/cm³": 4.75}, "site": "cell 6, site 152, an O that was chosen at random, apart from its cell's others", "cell's_gap_eV": {"r²SCAN": 1.45, "HSE06": 2.57, "DD-PBE0": 4.1, "HISS": 3.4, "HSE06, relaxed": 2.64}, "calculated_static_permittivity_in_the_correction": 8.0, "charges": [{"charge": "+1", "starting_structures": "47, of which 11 went to another place or bonding", "hydrogen_is": "a hydroxyl", "hydrogen": [{"nearest_O_Å": 0.977, "next_O_Å": 1.91, "between_those_O_Å": 2.73, "nearest_O's_metals": "Ga at 1.89 Å (4 O), In at 2.17 Å (5 O)", "Bader_charge_e": 0.63}], "from_the_chosen_site_Å": 3.18, "film's_change": {"furthest_move": "O by 1.52 Å", "move_over_0.5_Å": "4 O, 2 Zn and 2 Ga", "bonds_broken": "1 Ga–O and 2 Zn–O", "bonds_made": "1 In–O, 1 Ga–O and 2 Zn–O"}, "atoms_within_3.5_Å_xyz": "H 0.00 0.00 0.00; O 0.08 0.59 0.77; O -0.46 -1.81 -0.41; Ga -1.16 0.25 2.17; Ga -0.06 -2.38 1.22; In -0.27 2.74 0.70; O -0.66 -1.40 2.76; O -2.86 0.06 1.54; Ga -1.60 -2.20 -1.81; O 3.09 1.32 -0.58; O 1.10 3.13 -0.85; O -1.07 1.99 2.66", "H's_wavenumbers_cm⁻¹": [3516, 952, 736], "formation_energy_eV": {"r²SCAN": -0.99, "HSE06": -0.73, "DD-PBE0": -0.13, "HISS": -0.4, "HSE06, relaxed": -0.72}, "of_which_the_images'_correction_in_r²SCAN_eV": 0.08}, {"charge": "0", "searched_without": "any start from the hydroxyl beside trapped electrons, which with one electron may be a form too, and the lowest", "starting_structures": "2, of which 1 trapped their charge elsewhere in the film and 1 gave electrons to the conduction band", "no_form": "r²SCAN found none here, and the hybrids weren't tried."}, {"charge": "−1", "searched_as": "H⁻ on metal", "starting_structures": "45, of which 13 went to another place or bonding and 1 gave electrons to the conduction band", "hydrogen_is": "H on metal", "hydrogen": [{"nearest_O_Å": 2.78, "its_metals": "Ga at 1.54 Å (3 O)", "Bader_charge_e": -0.36}], "from_the_chosen_site_Å": 2.89, "film's_change": {"furthest_move": "O by 1.43 Å", "move_over_0.5_Å": "3 O, 1 Zn and 1 Ga", "bonds_broken": "1 In–O, 1 Ga–O and 1 Zn–O", "bonds_made": "1 In–O and 1 Zn–O"}, "atoms_within_3.5_Å_xyz": "H 0.00 0.00 0.00; Ga 0.69 0.28 -1.35; O 1.92 -1.12 -1.67; O 1.35 1.93 -1.79; O -0.24 0.11 -2.95; In 1.41 -2.89 -0.73", "H's_wavenumbers_cm⁻¹": [1976, 578, 536], "formation_energy_eV": {"r²SCAN": 0.2, "HSE06": -0.02, "DD-PBE0": -0.59, "HISS": -0.27, "HSE06, relaxed": -0.05}, "of_which_the_images'_correction_in_r²SCAN_eV": 0.12, "to_add_for_a_free_energy_eV": {"for its H, against 0.05 bar of H₂": {"100 °C": 0.3}}}, {"charge": "−1", "searched_as": "a hydroxyl beside two trapped electrons", "starting_structures": "97, of which 34 went to another place or bonding, 11 trapped their charge elsewhere in the film and 12 gave electrons to the conduction band. The structure given was relaxed from a minimum of another search in this cell", "hydrogen_is": "a hydroxyl", "hydrogen": [{"nearest_O_Å": 1.027, "next_O_Å": 1.51, "between_those_O_Å": 2.53, "nearest_O's_metals": "Ga at 1.84 Å (4 O), In at 2.05 Å (5 O)", "Bader_charge_e": 0.63}], "trapped_electrons": {"of_the_highest_filled_level": "Zn with 3 O has 21% (and gains 0.45 e), Ga with 3 O has 20% (and gains 0.68 e)", "closest_of_those_metals": "Zn–Ga at 2.32 Å, against 4.73 in the perfect film"}, "from_the_chosen_site_Å": 1.75, "film's_change": {"furthest_move": "Zn by 1.62 Å", "move_over_0.5_Å": "2 Zn, 2 O and 1 Ga", "bonds_broken": "1 Ga–O and 1 Zn–O", "bonds_made": "1 In–O and 1 Zn–O"}, "atoms_within_3.5_Å_xyz": "H 0.00 0.00 0.00; O -0.74 -0.19 -0.69; O 1.25 0.12 0.85; Ga -1.06 1.36 -1.64; Zn 1.07 2.11 0.76; In -1.12 -2.19 -0.49; In 2.22 -1.49 -0.14; O -0.65 2.58 -0.37; Zn 0.83 -0.50 2.66; O 0.74 -2.98 0.06; O -1.12 -0.29 3.18; O 1.77 -1.35 -2.56; O 0.19 1.57 -3.01", "H's_wavenumbers_cm⁻¹": [2520, 1402, 961], "trapped_electrons'_Kohn–Sham_level_eV": {"r²SCAN": -0.81, "HSE06": -1.52, "DD-PBE0": -2.86, "HISS": -2.1, "HSE06, relaxed": -1.52}, "formation_energy_eV": {"r²SCAN": 0.05, "HSE06": -0.1, "DD-PBE0": -0.57, "HISS": -0.15, "HSE06, relaxed": -0.13}, "of_which_the_images'_correction_in_r²SCAN_eV": 0.12, "relaxed_at_+1,_in_r²SCAN_at_the_lower_cutoff": {"over_the_form_given_at_+1_eV": 1.1, "film's_furthest_atom_from_its_first_place_Å": 0.84}}], "level_(+1/−1)_from_the_conduction_edge_eV": {"r²SCAN": 0.52, "HSE06": 0.31, "DD-PBE0": -0.23, "HISS": 0.06, "HSE06, relaxed": 0.3}, "that_level_with_each_form_at_−1_eV": {"searched as H⁻ on metal": {"r²SCAN": 0.6, "HSE06": 0.36, "DD-PBE0": -0.23, "HISS": 0.06, "HSE06, relaxed": 0.33}, "searched as a hydroxyl beside two trapped electrons": {"r²SCAN": 0.52, "HSE06": 0.31, "DD-PBE0": -0.22, "HISS": 0.12, "HSE06, relaxed": 0.3}}, "stable_charge_at_the_conduction_edge,_before_any_hop": {"r²SCAN": "+1", "HSE06": "+1", "DD-PBE0": "−1", "HISS": "+1", "HSE06, relaxed": "+1"}, "those_methods_agree_on_it": false, "repeats": [{"method": "r²SCAN in VASP 6.6.1, with its usual PAW potentials (In_d, Ga_d, Zn, O and H), at 600 eV and at the same k-point and structures. Where a filled level lies within 0.5 eV of the conduction edge, the lower of a singlet and a triplet is taken. A charged cell's PBEsol start warns of BRMIX, as it begins from neutral atoms. The gases, the alignment, the gap and the edge are VASP's own, the last two from a run at Γ alone.", "cell's_gap_eV": 1.41, "formation_energy_by_charge,_with_the_first_form_at_−1_eV": {"+1": -1.0, "−1": 0.13}, "level_(+1/−1)_with_the_first_form_at_−1,_from_the_conduction_edge_eV": 0.57}], "notes": ["At charge +1, the film doesn't go back once the defect is undone, but in r²SCAN stays 0.24 eV over where it began."], "note_on_the_runs": "A run of rough relaxations has up to four, with the time of all and the steps of the longest.", "run_times": ["rough r²SCAN relaxations of a search, in our DFT code, 31 runs (168 to 169 atoms): 63 to 630 s each on 8 vCPUs (AMD EPYC, Intel Xeon).", "relaxations with a learned potential, and not DFT, 2 runs (169 atoms): 6 s each on one shared H100.", "r²SCAN relaxation and single point, in our DFT code, 6 runs (168 to 169 atoms): 207 to 301 s each on 8 vCPUs (AMD EPYC, Intel Xeon).", "single points in HSE06, DD-PBE0, HISS, with the search for lower states, in our DFT code, 3 runs (168 to 169 atoms): 48 to 61 s each on one H200.", "HSE06 relaxation and single point, in our DFT code, 2 runs (169 atoms): 28 to 29 s each on one H200.", "r²SCAN force constants by finite differences, in our DFT code, 3 runs (169 atoms): 249 to 550 s each on 8 vCPUs (AMD EPYC).", "the molecule H₂ in each method, in our DFT code (2 atoms): 55 s on one H200.", "rough r²SCAN relaxations of a search, in our DFT code, 27 runs (168 to 169 atoms): 193 to 3,057 s each on 4 vCPUs (AMD EPYC, Intel Xeon).", "single points in HSE06, DD-PBE0, HISS, with the search for lower states, in our DFT code (169 atoms): 46 s on one H100.", "HSE06 relaxation and single point, in our DFT code, 2 runs (168 to 169 atoms): 25 to 32 s each on one H100.", "single points in r²SCAN, HSE06, DD-PBE0, HISS, with the search for lower states, in our DFT code (168 atoms): 139 s on one H200.", "single points in HSE06, with the search for lower states, in our DFT code (168 atoms): 41 s on one H200."]}